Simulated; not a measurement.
{"fragment": "SiH3", "formula": "SiH3", "covered_by": "CH2CHCH2*, 4 in the cell, or 2.5 a nm²", "face": "IrSi(011)", "about": "Part of a network of reactions for the thermal atomic layer deposition of IrSi on itself. The slab was cut from the crystal at rev-vdW-DF2's lattice (a = 5.556, b = 3.295, c = 6.265 Å), and is 7.4 Å thick, with its lowest 50% of atoms held and Si outermost. In rev-vdW-DF2 it had the lowest surface energy, by only 1 to 3%, of 38 endings of 9 low-index faces that aren't polar, each in its smallest cell, at chemical potentials midway between those of the film's equilibria with its two neighbouring solids. In rev-vdW-DF2's tests of this slab with Cl, CO and an adatom, a finer k-mesh than the energies' moved an energy of adsorption by up to 0.03 eV (1.6%), and more held layers by 0.07 eV (4.1%), where the percentages are of those energies' mean size.", "method": "Plane-wave PAW DFT in our DFT code. rev-vdW-DF2 made the structures and vibrations, from starts that learned potentials proposed, and r²SCAN+rVV10, optB88-vdW and RPBE are single points on those structures. optB88-vdW is close kin to rev-vdW-DF2, so their agreement shows little. RPBE has no dispersion, so it binds large fragments too weakly, to the slab and to each other. A star marks what is adsorbed. Energies are electronic, with no zero-point energy unless they say so. PET-MAD ran with D3 dispersion. The slab is Ir48Si48, with its lowest 48 atoms held, in a cell of 1.57 nm² by 22.5 Å, with a dipole correction. Its k-mesh is 2×2 shifted for structures and 2×2 shifted for energies, which are extrapolated from a Gaussian smearing of 0.2 eV. Each energy had a search for lower electronic states. rev-vdW-DF2's also tested for a magnet, and the other methods have spin only where it found one. In a bond or a structure the slab's atoms are marked (s) and the layer's (l), and z is from the slab's highest atom under the layer alone. Atoms count as bonded within 1.22 times the sum of their covalent radii plus 0.1 Å, and hollows of different stacking aren't told apart. Wavenumbers are with the slab held still, so by the reduced mass the stretch of a bond to one of its atoms is too low, by up to about half where that atom is much the lighter. The layer is held still too, so the stretch of a heavy atom's bond to one of its light atoms can be several times too low. The layer's copies are spectators, and whatever the equation names is added to them. Every structure has that same count, which stay whole on the slab but are arranged anew, and its energy is taken against the layer alone, as its own search arranged it, which needn't be the lowest way. What is added can squeeze the spectators into the rest of a small cell, which can cost more than on a wide face at this coverage. Only a metal atom that is added, bare or in a complex, may bond to spectators, and not if one of its ligands is their like. Any other bond to one counts as another species, and so as another step. Whether such a layer would form, or last at a process's temperature, isn't tested here.", "the_layer_alone_in_rev-vdW-DF2": {"copies_by_their_bonds": {"C to 1 Ir; C to 1 Si (×2)": 4}}, "known_errors": ["Against 9 binding energies of H, O and small molecules on Ru, Rh and Ir, derived from measurements, the mean absolute error was 0.33 eV (29% of the mean size) in rev-vdW-DF2, 0.49 (43%) in r²SCAN+rVV10, 0.33 (29%) in optB88-vdW and 0.29 (25%) in RPBE. In rev-vdW-DF2, all of them were too strong. RPBE's error is mostly that of NH₃ and two alkanes, which it binds too weakly or not at all. In rev-vdW-DF2, 7 differences between them of over 0.2 eV (0.61 on average) were 25% off, and 100% had the right sign. So rev-vdW-DF2 missed our pass mark (0.2 eV and 25%, with differences under 50% off and 85% right in sign). Trends between faces are barely tested. No measured case had a halogen, a precursor or a large ligand, or was on Mo or a compound.", "That check is of clean faces. Among spectators only two values were checked, water's binding among O on Ru and CO's barrier to burning among O on Rh (with 0.44 of a layer, against the measured 0.5), and the mean absolute error was 0.18 eV (20% of the mean size) in rev-vdW-DF2, 0.33 (37%) in r²SCAN+rVV10, 0.18 (21%) in optB88-vdW and 0.27 (30%) in RPBE. These are too few for a pass.", "A lower arrangement may exist. A fragment that is no step's reactant has seldom had such a start.", "Of 161 random states and tops on covered faces, a search twice as long from another seed found one lower by over 0.1 eV for 29 (18%), by 1.12 eV at most, and only a higher one for 25. It found one for 1 of the 2 that had none.", "In 14 random cases with no spin in the narrower cells, VASP's r²SCAN+rVV10 gave the saddles' heights over their two ends within 0.008 eV of this program's on average (1.0% of their mean size), and 0.04 eV at worst."], "search": "The learned potential PET-MAD relaxed 64 starts, and then 32 changes to the lowest. Some were set aside, as it broke up (9 starts); a spectator broke up (4 starts). Another learned potential relaxed the lowest again. DFT relaxed 3 of the proposed structures.", "reaction": "SiH4(g) → SiH3* + 0.5 H2(g)", "its_energy_eV": {"covered": {"rev-vdW-DF2": -1.61, "r²SCAN+rVV10": -1.82, "optB88-vdW": -1.49, "RPBE": -0.76, "range": "1.06 eV, 75% of their mean size (0.33 eV without RPBE)", "signs": "agree"}}, "in_rev-vdW-DF2": {"bonded": "Si to 2 Ir; H to 1 Ir", "bonds_to_the_slab_Å": {"Si1–Ir(s)": [2.34, 2.47], "H2–Ir(s)": [1.72]}, "own_bonds_Å": {"Si1–H2": 1.78, "Si1–H3": 1.5, "Si1–H4": 1.5}, "bader_charge_e": 0.51, "bader_charges_e": {"Si1": 2.15, "H2": -0.34, "H3": -0.65, "H4": -0.66}, "work_function_eV": {"the_layer_alone": 4.3, "with_it": 4.29}, "wavenumbers_cm-1": "117 224 345 430 514 560 672 940 947 1690 2096 2106", "to_the_nearest_spectators_Å": ["H2–C(l) 2.72", "Si1–C(l) 3.79", "Si1–C(l) 4.06"], "structure_Å": "Si1 0.00 0.00 1.13; H2 0.77 -1.60 1.01; H3 -0.88 -0.59 2.20; H4 0.94 0.91 1.86; Ir(s) -0.92 0.64 -0.92; Ir(s) 1.15 -1.29 -0.63; C(l) 2.75 -3.33 1.72; C(l) -3.72 -0.44 1.69; C(l) -1.65 3.66 1.70"}, "notes": ["So that value says nothing of the layer's effect, and isn't given."], "run_times": ["a search for a fragment's layers with the learned potential PET-MAD (208 atoms): 10,047 s on 16 vCPUs (AMD EPYC).", "anneals by molecular dynamics, and relaxations with a learned potential, and not DFT (128 atoms): 137 s on one shared H100.", "relaxations with a learned potential, and not DFT, 2 runs (128 to 132 atoms): 1 to 2 s each on one shared H100.", "rev-vdW-DF2 relaxation of a slab in our DFT code, 8 runs (128 to 132 atoms): 102 to 335 s each on 16 vCPUs (AMD EPYC, Intel Xeon).", "rev-vdW-DF2 single point on a slab in our DFT code, with a search for lower electronic states, 4 runs (128 to 132 atoms): 30 to 431 s each on 16 vCPUs (AMD EPYC).", "a search for a fragment's poses with the learned potential PET-MAD (100 atoms): 189 s on 16 vCPUs (AMD EPYC).", "a search for a fragment's poses among spectators with the learned potential PET-MAD (132 atoms): 580 s on 16 vCPUs (Intel Xeon).", "r²SCAN+rVV10 single point on a slab in our DFT code, with a search for lower electronic states, 2 runs (128 to 132 atoms): 137 to 149 s each on 16 vCPUs (AMD EPYC).", "optB88-vdW single point on a slab in our DFT code, with a search for lower electronic states, 2 runs (128 to 132 atoms): 34 to 45 s each on 16 vCPUs (AMD EPYC).", "RPBE single point on a slab in our DFT code, with a search for lower electronic states, 2 runs (128 to 132 atoms): 27 to 41 s each on 16 vCPUs (AMD EPYC, Intel Xeon).", "rev-vdW-DF2 force constants of an adsorbate by finite differences in our DFT code (132 atoms): 381 s on 16 vCPUs (AMD EPYC)."]}